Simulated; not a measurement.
{"formula": "Na3RuBr7", "space_group": "Cm", "property": "Mössbauer parameters", "of": {"nucleus": "99Ru"}, "method": {"name": "r²SCAN+rVV10", "program": "dft", "known_error": "In our tests its isomer shifts missed 11 measured ones by 0.06 mm/s on average, of a range of 1.9."}, "notes": ["The parameters are for atoms at rest. Velocities are for the γ ray of 89.4 keV. The coupling is eQVzz, for the excited level's tabulated quadrupole moment Q of +231 mb (Stone, IAEA, INDC(NDS)-0833, 2021).", "The hyperfine field rests on the calculated magnetic order, leaves out its orbital and dipolar parts, which can be as large, and isn't given as a value. In our tests on two oxides, with parallel spins, it was 0.9 and 2.9 times the measured one.", "The isomer shift is against Ru metal, from the density at the nucleus by a straight line that is fitted to the measured shifts of 11 sites. Four of those are complex ions, which we calculated in salts of our own choice. We haven't compared this nucleus's calculated couplings with measured ones.", "The gradients are those of the magnetic state, whose order, uneven filling of the orbitals or slight distortion can give a site a gradient or an asymmetry that the structure's symmetry forbids.", "The gradient at Ru depends on how its open d shell is filled, which spin–orbit coupling, left out here, can change. In our tests on four salts of Fe with nearly degenerate d orbitals, the splittings were mostly 1.6 to 3 times too large.", "The remaining notes are on the crystal's structure and ground state.", "Without a U, the gap in r²SCAN+rVV10 of a compound with moments on an open d shell can be several times too narrow.", "r²SCAN+rVV10 can choose the wrong magnetic order, or give one to a crystal that really has none."], "caution": "The crystal's structure or ground state is in some doubt; see the notes after the results.", "values": {"sites": {"Ru": {"isomer_shift_mm_per_s": -0.48, "quadrupole_coupling_mm_per_s": 1.47, "Vzz_1e21_V_per_m2": 18.9, "asymmetry": 0.22, "Vzz_axis": "along b", "contact_hyperfine_field_T": null}}}, "structure": {"cell": {"a": 11.297, "b": 8.773, "c": 7.05, "beta": 94.24}, "sites": [["Na", "2a", 0, 0, 0], ["Na", "4b", 0.1708, 0.2741, 0.4686], ["Ru", "2a", 0.6631, 0, 0.969], ["Br", "2a", 0.0635, 0, 0.3889], ["Br", "2a", 0.5308, 0, 0.2392], ["Br", "2a", 0.8004, 0, 0.6973], ["Br", "4b", 0.035, 0.302, 0.801], ["Br", "4b", 0.2894, 0.2971, 0.1206]], "relaxed_in": "r²SCAN+rVV10", "starting_structure": "a calculated one from the Alexandria database"}, "ground_state": {"method": "r²SCAN+rVV10", "program": "dft", "energy_above_hull_meV_per_atom": 76, "magnetic_order": "antiferromagnetic", "kind_of_order_is_decided_in_this_method": false}, "notes_on_the_results": {"notes": ["At Ru the calculation gives a contact hyperfine field of size 31.3 T.", "By Löwdin's projections, Ru's d orbitals hold 6.69 electrons, and dxy + dx²−y² − (dxz + dyz)/2 − dz² is +0.58, with z along the axis of Vzz. These counts move charge from anions to cations, so they compare only between sites with like neighbours, and to about 0.03 electron. A positive imbalance makes Vzz more positive, but uneven p orbitals, which aren't counted, often outweigh it.", "The remaining notes are on the crystal's structure and ground state.", "The magnetic order is undecided, since the lowest states are too close to rank with confidence. The spins lie 7.0 Å or more apart and hardly couple, so they would be paramagnetic at all but the lowest temperatures.", "The gap depends on the order: in r²SCAN+rVV10 and on the same k-points, another state, with a net moment of 2.0 μB per formula unit, has a gap that is 0.12 eV narrower.", "The ground state leaves out spin–orbit coupling, which is strong on Ru, and can change or remove the moments, and with them the order and any gap."]}, "run_times": {"this_property": ["r²SCAN+rVV10 single point with electric field gradients (22 atoms, 60 k-points, spin-polarised): 83 s on 16 vCPUs (Intel Xeon).", "r²SCAN+rVV10 single point (22 atoms, 60 k-points, spin-polarised): 97 s on 16 vCPUs (Intel Xeon).", "Together these used 48 vCPU-minutes."]}}